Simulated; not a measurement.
{"formula": "NaCu2PaCl8", "space_group": "P-1", "property": "one free layer's structure and bands, and the energy to peel it off the crystal", "method": {"name": "r²SCAN+rVV10, with HSE06 for the gap that is marked so", "program": "dft", "known_error": "In our tests its exfoliation energies lay within the wide scatter of measurements for three crystals and 35% under the one measurement for a fourth, the gaps of 11 monolayers were on average a fifth narrower than tunnelling spectra give on a substrate (which itself narrows them), and the ionisation energies of three dichalcogenides were within 0.15 eV of the usual values on a substrate, so that with the narrow gaps their affinities came out 0.4 to 0.6 eV too large, while wide-gap BN's ionisation energy was 1.5 eV too small. Those tests were all without HSE06."}, "notes": ["Here k is in the reciprocal vectors of the layer's cell.", "The layer's other figures leave out spin–orbit coupling.", "The shortest contact between the crystal's layers is Cl–Cl.", "The layer was relaxed with about 14 Å of vacuum between its images, keeping its symmetry, and wasn't tested for distortions or unstable vibrations. Its cell is converged to about 0.3% by its stress, with any steps made between relaxations in fixed cells.", "The space group and the ground state are the bulk crystal's, as are the sizes of the errors in the later notes, though their warnings about the method hold for the layer too.", "The remaining notes are on the crystal's structure and ground state.", "Few compounds of Pa have been made, so a missing competing phase is likelier than usual.", "r²SCAN binds monovalent Cu in halides too weakly against divalent Cu and the metal, by 0.3 to 0.5 eV for each Cu atom in our tests against measurement. So it makes the real CuCl, CuBr and CuI unstable, and halides with less Cu too stable.", "Where empty 5f levels set the gap, that in r²SCAN+rVV10 can be far narrower than a hybrid functional's, and we haven't tested it against measurement.", "With spin–orbit coupling a gap in r²SCAN+rVV10 is usually too narrow, so it needn't be nearer the real one than the gap without."], "caution": "Some of these results are doubtful; see the notes after them.", "structure": {"free_layer": {"layer_group_in_its_standard_setting": "p-1", "cell": {"a": 7.191, "b": 8.025, "gamma": 106.96}, "columns": ["element", "x", "y", "height_Å"], "atoms": [["Na", 0.0, 0.0, 0.0], ["Cu", 0.6255, 0.1813, -0.097], ["Cu", 0.3745, 0.8187, 0.097], ["Pa", 0.0, 0.5, 0.0], ["Cl", 0.8768, 0.237, -1.64], ["Cl", 0.875, 0.693, -1.571], ["Cl", 0.3329, 0.5829, -1.207], ["Cl", 0.3429, 0.0574, -1.19], ["Cl", 0.6571, 0.9426, 1.19], ["Cl", 0.6671, 0.4171, 1.207], ["Cl", 0.125, 0.307, 1.571], ["Cl", 0.1232, 0.763, 1.64]], "relaxed_in": "r²SCAN+rVV10"}, "bulk_crystal": {"cell": {"a": 6.242, "b": 7.254, "c": 7.991, "alpha": 73.31, "beta": 88.55, "gamma": 62.05}, "sites": [["Na", "1a", 0, 0, 0], ["Cu", "2i", 0.0236, 0.6161, 0.8195], ["Pa", "1b", 0, 0, 0.5], ["Cl", "2i", 0.2126, 0.2512, 0.9625], ["Cl", "2i", 0.2029, 0.2485, 0.4433], ["Cl", "2i", 0.2936, 0.76, 0.3295], ["Cl", "2i", 0.3004, 0.7477, 0.7917]], "relaxed_in": "r²SCAN+rVV10", "starting_structure": "a calculated one from the Alexandria database"}}, "values": {"exfoliation_energy_meV_per_Å2": 11.6, "exfoliation_energy_meV_per_atom": 54, "layer_band_gap_eV": 0.76, "layer_gap_is_direct": null, "layer_least_direct_gap_eV": 0.76, "layer_least_direct_gap_at": "k = (0.5, 0)", "layer_band_gap_hse06_eV": 2.08, "layer_band_gap_with_spin_orbit_eV": 0.6, "layer_ionisation_energy_eV": 6.04, "layer_electron_affinity_eV": 5.29, "layer_magnetic_order": "none", "layer_thickness_between_outermost_nuclei_Å": 3.28, "layer_strain_when_freed_percent": {"least": -1.0, "greatest": 0.4}, "layer_spacing_in_the_crystal_Å": 5.47, "shortest_contact_between_layers_Å": 3.59}, "ground_state": {"method": "r²SCAN+rVV10", "program": "dft", "energy_above_hull_meV_per_atom": 32, "magnetic_order": "none"}, "notes_on_the_results": {"notes": ["The layer's gap comes out indirect, with its valence top at a point near k = (0.26, 0.13) and its conduction bottom at k = (0.5, 0), but by under 0.1 eV, too little for the method to settle.", "In HSE06, by the DFT code, at the same positions and without spin–orbit coupling, the layer's gap is 2.08 eV, direct or nearly so. The crystal's gap in HSE06 is 1.94 eV.", "In the DFT code's r²SCAN+rVV10, the layer's gap is 0.60 eV with spin–orbit coupling and 0.76 eV without. The gaps alone don't show whether it has inverted the bands."]}, "run_times": {"this_property": ["r²SCAN+rVV10 single point, 10 runs (12 atoms): from 6 s (18 k-points) to 23 s (140 k-points) on 16 vCPUs, summing to 2.0 min.", "r²SCAN+rVV10 relaxation in a fixed cell, 5 runs (12 atoms, 20 k-points, cell with vacuum): from 8 s (4 steps) to 29 s (5 steps) on 16 vCPUs, summing to 72 s.", "r²SCAN+rVV10 single point with band energies, 4 runs (12 atoms, 20 k-points, cell with vacuum): from 13 s (bands at 109 k-points) to 46 s (bands at 106 k-points) on 16 vCPUs, summing to 1.9 min.", "HSE06 single point with band energies, 2 runs (12 atoms): 3.8 min (60 k-points, bands at 6 k-points) and 5.2 min (9 k-points, bands at 3 k-points, cell with vacuum) on 32 vCPUs (Intel Xeon).", "r²SCAN+rVV10+SOC single point with band energies, 2 runs (12 atoms, 18 k-points): 23 s (bands at 16 k-points) and 23 s (with a search for the band edges over many further k-points) on 16 vCPUs (AMD EPYC).", "Together these used 6.4 vCPU-hours."]}}